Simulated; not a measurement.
{"formula": "YNi2Ge3", "space_group": "I4/mmm", "property": "relaxed structure and formation energy", "method": {"name": "r²SCAN", "program": "dft", "known_error": "On alloys and other crystals with few anions or none in our tests, it missed measured formation enthalpies by 0.05 eV per atom and volumes by 1.5% on average. Its competing phases and elements may have used any of our builds. Put on one zero, their energies agreed within 0.13 meV per atom in nine of ten, but about one magnetic run in fifty ended in another state."}, "notes": ["A learned potential took the relaxation's first steps, and DFT finished it. No distortion of lower symmetry was looked for, except any that an order of spins or orbitals brings, so the crystal may be unstable against one.", "The hull is built from a list of measured and predicted phases of these elements, in the same method. Most of those were relaxed by a learned potential and then loosely by DFT, which in a few left the potential's cell as it was.", "In our tests the cohesive energies of 22 transition metals missed by 0.4 eV per atom on average, and a compound carries its elements' errors in proportion.", "The states at the Fermi level are averaged over about 0.1 eV.", "A label such as Ni1 counts that element's sites, in the structure's order.", "The formation energy is relative to hcp Y (ferromagnetic in r²SCAN, unlike the real metal; the moments lower that metal by about 40 meV per Y atom), ferromagnetic fcc Ni and diamond Ge.", "Our list of phases has no other structure of this formula, so none was compared."], "values": {"formation_energy_eV_per_atom": -0.586, "energy_above_hull_meV_per_atom": 12, "cohesive_energy_eV_per_atom": 4.76, "band_gap_eV": 0.0, "states_at_fermi_level_per_eV_per_atom": 0.48, "unenhanced_sommerfeld_coefficient_mJ_per_K2_per_mol_of_atoms": 1.14, "density_g_per_cm3": 7.18, "volume_Å3_per_atom": 16.34, "magnetic_order": "none", "list_of_orders": [{"order": "parallel spins (0.2 μB on Ni)", "energy_meV_per_magnetic_atom": -10.2}, {"order": "spins opposed in all of the Ni1–Ni1 pairs at 12.03 Å (0.2 μB on Ni)", "energy_meV_per_magnetic_atom": -9.8}, {"order": "no moments", "energy_meV_per_magnetic_atom": 0}], "dimensions_of_bonding": 3, "is_polar": false, "nearest_neighbours_Å": {"Ni–Ge": 2.32, "Y–Ge": 3.05}, "neighbours": {"Y": "8 Ge (4 at 3.05 and 4 at 3.17 Å) and 8 Ni (4 at 3.09 and 4 at 3.14 Å) [1 more Ge at 3.61 Å]", "Ni1": "4 Ge at 2.39 Å, 4 Ni at 2.86 Å and 4 Y at 3.09 Å", "Ni2": "5 Ge (4 at 2.32 and 1 at 2.35 Å) and 4 Y at 3.14 Å", "Ge1": "5 Ni (1 at 2.35 and 4 at 2.39 Å) and 4 Y at 3.05 Å [1 more Y at 3.61 Å]", "Ge2": "2 Ni at 2.32 Å, 1 Ge at 2.48 Å and 2 Y at 3.17 Å [4 more Ge at 2.86 Å]"}, "lowest_mixture_of_other_formulas": [{"formula": "YNi2Ge2", "space_group": "I4/mmm", "share_of_atoms": 0.833, "formation_energy_eV_per_atom": -0.717, "structure_is_from": "the Materials Project"}, {"formula": "Ge", "share_of_atoms": 0.167}], "energy_above_that_mixture_meV_per_atom": 12}, "structure": {"cell": {"a": 4.038, "c": 24.057}, "sites": [["Y", "4e", 0, 0, 0.1529], ["Ni", "4d", 0, 0.5, 0.25], ["Ni", "4e", 0, 0, 0.4009], ["Ge", "4e", 0, 0, 0.3031], ["Ge", "8g", 0, 0.5, 0.0516]], "relaxed_in": "r²SCAN", "before_relaxation": {"source": "a calculated one, made by putting other elements into a structure from the Materials Project or the Crystallography Open Database and relaxing it with the learned potential PET-OMat", "space_group": "I4/mmm", "cell": {"a": 4.052, "c": 24.35}, "sites": [["Y", "4e", 0, 0, 0.1519], ["Ni", "4d", 0, 0.5, 0.25], ["Ni", "4e", 0, 0, 0.3993], ["Ge", "4e", 0, 0, 0.303], ["Ge", "8g", 0, 0.5, 0.0515]]}}, "notes_on_the_results": {"notes": ["No state is clearly lower than this one, of those found from 11 collinear starts. The list's distances and energies, per magnetic atom, are from rougher runs with fewer k-points, on the structure relaxed from parallel spins. With the two compared states relaxed and with the full k-points, the lowest of them lies 2.0 meV per magnetic atom below this state, which is too little to count. The atoms that count as magnetic here are half of the Ni."]}, "run_times": {"relaxation_and_ground_state": ["r²SCAN single point, 14 runs: from 6 s (12 atoms, 256 k-points, light settings) to 86 s (24 atoms, 100 k-points, spin-polarised, light settings) on 4 vCPUs, summing to 8.8 min.", "r²SCAN single point, 3 runs (spin-polarised, light settings): from 4 s (12 atoms, 144 k-points) to 45 s (48 atoms, 72 k-points) on 16 vCPUs (AMD EPYC), summing to 90 s.", "r²SCAN relaxation, 6 runs (spin-polarised): from 26 s (12 atoms, 243 k-points, 2 steps) to 76 s (24 atoms, 98 k-points, 5 steps) on 4 vCPUs, summing to 4.7 min.", "r²SCAN relaxation (12 atoms, 243 k-points, spin-polarised, 2 steps): 32 s on one H100 GPU.", "r²SCAN relaxation, 3 runs (spin-polarised): from 99 s (12 atoms, 243 k-points, 2 steps) to 10 min (24 atoms, 98 k-points, 4 steps) on 16 vCPUs (AMD EPYC), summing to 18 min.", "r²SCAN single point, 2 runs (12 atoms, 576 k-points): 44 s and 2.5 min (spin-polarised) on 16 vCPUs (AMD EPYC).", "r²SCAN single point, 3 runs (spin-polarised): from 44 s (12 atoms, 576 k-points) to 2.0 min (24 atoms, 242 k-points) on one H100 GPU, summing to 4.5 min.", "r²SCAN single point with band energies (12 atoms, 256 k-points, bands at 106 k-points): 25 s on 4 vCPUs (Intel Xeon 6975P-C).", "Together these used 6.9 vCPU-hours and 5.0 min of an H100."]}}